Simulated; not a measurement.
{"formula": "Zr2CoGe", "space_group": "Pmn2_1", "property": "orbital make-up of the electronic states", "method": {"name": "r²SCAN, with Löwdin's projections of the states", "program": "our DFT code", "known_error": "In our tests on 61 crystals, our DFT code and VASP agreed within 0.05 eV on a centre and 1 point on a share nine times in ten, but another choice of orbitals often changes a share by 10 to 60% of itself, and typically moves a centre by 0.1 eV, or by 0.3 for an early metal's d and 0.7 for a metal's p."}, "notes": ["Our DFT code projects the states on free atoms' orbitals, made orthogonal by Löwdin's method, and our own script averages over energy, so counts and shares are approximate.", "A shell's centre is the mean energy of the middle 80% of its filled states, over all its element's atoms, and its marks are the means around their 10% and 90% points. Its count includes its share of the bonds, so a formally empty shell has one too.", "Energies are from the Fermi level, and states are counted down to −12 eV, or −17 for Zr 4d, Ge 4s and Ge 4p. A shell may have gaps between its marks, so its centre is a mean and needn't be a level. Weight in a distant band can pull a mark far out, and the centre too.", "Densities of states are of both spins, and are converged to about 5%, except beside narrow peaks and in dips. Those at the Fermi level are averaged over about 0.1 eV, so beside a steep edge they take in its tail.", "The rest of the states lies in shells that aren't named, such as most elements' outer s, or in no orbital, as between the atoms. Most metals' empty p shells aren't projected on, so their neighbours' counts and shares take in part of that weight.", "The remaining notes are on the crystal's structure and ground state.", "r²SCAN puts the magnetic metals Cr, Fe and Co too low in energy beside many of their compounds, so one that has been made can seem unstable, most of all where that element is among its competing phases.", "r²SCAN can give a metal moments that are too large, or that the real one lacks, and can choose the wrong order."], "structure": {"cell": {"a": 3.796, "b": 6.99, "c": 5.39}, "sites": [["Zr", "2a", 0, 0.0588, 0], ["Zr", "2a", 0, 0.5922, 0.233], ["Co", "2a", 0, 0.2069, 0.5112], ["Ge", "2a", 0, 0.7014, 0.7311]], "relaxed_in": "r²SCAN", "starting_structure": "a calculated one from the Open Quantum Materials Database"}, "values": {"filled_shells": {"Zr 4d": {"electrons_per_atom": 3.1, "centre_eV": -2.0, "lower_mark_eV": -5.0, "upper_mark_eV": -0.4}, "Co 3d": {"electrons_per_atom": 7.8, "centre_eV": -2.09, "lower_mark_eV": -3.3, "upper_mark_eV": -0.9}, "Ge 4s": {"electrons_per_atom": 1.4, "centre_eV": -9.17, "lower_mark_eV": -9.9, "upper_mark_eV": -5.8}, "Ge 4p": {"electrons_per_atom": 3.2, "centre_eV": -3.03, "lower_mark_eV": -4.9, "upper_mark_eV": -0.9}}, "states_at_the_fermi_level_per_eV_per_atom": 0.86, "mean_states_per_eV_per_atom_in_ranges_from_the_fermi_level": {"−1.5 to 0 eV": 0.97, "−0.3 to 0 eV": 0.69, "0 to 0.3 eV": 0.8, "0 to 1.5 eV": 0.72}, "shares_at_the_fermi_level_percent": {"Zr 4d": 62, "Co 3d": 19, "Ge 4p": 6, "the rest": 12}, "states_at_the_fermi_level_per_eV_per_atom_of_its_element": {"Zr 4d": 1.07, "Co 3d": 0.65, "Ge 4s": 0.017, "Ge 4p": 0.21}}, "ground_state": {"method": "r²SCAN", "program": "our DFT code", "energy_above_hull_meV_per_atom": 76, "magnetic_order": "antiferromagnetic"}, "notes_on_the_results": {"notes": ["Within 1.5 eV of the Fermi level the density of states, per eV and atom and averaged over about 0.1 eV, is highest (1.47) at −1.30 eV. Within 1.5 eV of the Fermi level it is lowest (0.55) at +1.30 eV.", "The remaining notes are on the crystal's structure and ground state.", "Another structure of this formula, one from Alexandria in space group P2_1/m, lies 11 meV per atom below the crystal."]}, "run_times": {"this_property": ["Our DFT code, r²SCAN single point with density of states (16 atoms, 180 k-points, 1,210-point k-mesh for the density of states, spin-polarised): 6.2 min on 16 vCPUs (Intel Xeon)."]}}